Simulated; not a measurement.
{"formula": "Sc3Ru2Cu", "space_group": "P4/mmm", "property": "Bader charges", "method": {"name": "r²SCAN, with Bader's analysis of the density", "program": "our DFT code", "known_error": "In our tests on over 100 crystals, our DFT code's and VASP's mean charges of an element differed by 0.01 e in the median, and by about 0.3 e at most, in perchlorates, where our DFT code's match a calculation with all the electrons."}, "notes": ["A Bader charge is not an oxidation state: in a salt it's usually smaller, and in an alloy it also counts how the atoms share the space.", "Our own script averages the atoms' charges, and gives any maximum of the density on a bond between two like atoms of a non-metal or metalloid to those atoms.", "Electrons between the atoms, as in an electride, count as an atom's unless the density has a maximum there."], "structure": {"cell": {"a": 3.239, "c": 9.46}, "sites": [["Sc", "1a", 0, 0, 0], ["Sc", "2g", 0, 0, 0.3254], ["Ru", "2h", 0.5, 0.5, 0.1721], ["Cu", "1d", 0.5, 0.5, 0.5]], "relaxed_in": "r²SCAN", "starting_structure": "a calculated one from the Open Quantum Materials Database"}, "values": {"mean_charges_e": {"Sc": 1.48, "Ru": -1.63, "Cu": -1.19}, "mean_basin_volumes_Å3": {"Sc": 10.5, "Ru": 23.4, "Cu": 21.0}}, "ground_state": {"method": "r²SCAN", "program": "our DFT code", "energy_above_hull_meV_per_atom": 2, "magnetic_order": "none"}, "run_times": {"this_property": ["Our DFT code, r²SCAN single point with Bader charges (6 atoms, 864 k-points): 17 s on 4 vCPUs (AMD EPYC)."]}}